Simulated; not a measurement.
{"formula": "CaAg2NiF6", "space_group": "Pmmn", "property": "Bader charges", "method": {"name": "r²SCAN+U (U = 2.4 eV on Ni), with Bader's analysis of the density", "program": "our DFT code", "known_error": "In our tests on over 100 crystals, our DFT code's and VASP's mean charges of an element differed by 0.01 e in the median, and by about 0.3 e at most, in perchlorates, where our DFT code's match a calculation with all the electrons."}, "notes": ["A Bader charge is not an oxidation state: in a salt it's usually smaller, and in an alloy it also counts how the atoms share the space.", "Our own script averages the atoms' charges, and gives any maximum of the density on a bond between two like atoms of a non-metal or metalloid to those atoms.", "The remaining notes are on the crystal's structure and ground state.", "In our tests on five chlorides and bromides, the gap in r²SCAN with a U was up to 1.5 eV too narrow. We have tested no fluoride, whose gap may be several eV too narrow.", "r²SCAN+U can choose the wrong magnetic order, or give one to a crystal that really has none."], "caution": "The crystal's structure or ground state is in some doubt; see the notes after the results.", "structure": {"origin_choice": 2, "cell": {"a": 5.736, "b": 8.232, "c": 6.171}, "sites": [["Ag", "4e", 0.25, 0.0461, 0.178], ["Ca", "2a", 0.25, 0.25, 0.696], ["Ni", "2b", 0.25, 0.75, 0.7973], ["F", "4e", 0.25, 0.5096, 0.7922], ["F", "4f", 0.0138, 0.25, 0.4121], ["F", "4f", 0.5168, 0.25, 0.9609]], "relaxed_in": "r²SCAN+U (U = 2.4 eV on Ni)", "starting_structure": "a calculated one from the Alexandria database"}, "values": {"mean_charges_e": {"Ag": 0.79, "Ca": 1.67, "Ni": 1.49, "F": -0.79}, "mean_basin_volumes_Å3": {"Ag": 21.0, "Ca": 11.6, "Ni": 8.4, "F": 14.0}}, "ground_state": {"method": "r²SCAN+U", "program": "our DFT code", "energy_above_hull_meV_per_atom": 95, "magnetic_order": "ferromagnetic", "kind_of_order_is_decided_in_this_method": false}, "notes_on_the_results": {"notes": ["The remaining notes are on the crystal's structure and ground state.", "The magnetic order is undecided, since the lowest states are too close to rank with confidence."]}, "run_times": {"this_property": ["Our DFT code, r²SCAN+U single point with Bader charges (20 atoms, 144 k-points, spin-polarised): 28 s on 16 vCPUs (AMD EPYC)."]}}